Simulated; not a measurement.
{"formula": "CsRbCl2F2", "space_group": "I4mm", "property": "effective masses", "method": {"name": "r²SCAN without spin–orbit coupling or phonons, as the bare bands' conductivity masses, averaged over each edge's carriers at 300 K", "program": "The DFT code and BoltzTraP2 26.3.1"}, "notes": ["A carrier's mass is the harmonic mean over directions.", "The distance to the next band is the least at one k-point, among the states within 0.1 eV of the edge.", "Values are capped at 50 mₑ. A heavier mass is only rough, and the interpolation's noise can make it far too light.", "Coordinates of k are in the reciprocal axes of the conventional cell.", "The remaining notes are on the crystal's structure and ground state.", "The gap of a halide in r²SCAN is typically 25 to 35% too narrow, by our tests."], "caution": "Some of these results are doubtful; see the notes after them.", "structure": {"cell": {"a": 4.124, "c": 18.983}, "sites": [["Cs", "2a", 0, 0, 0], ["Rb", "2a", 0, 0, 0.333], ["Cl", "2a", 0, 0, 0.6133], ["Cl", "2a", 0, 0, 0.7239], ["F", "2a", 0, 0, 0.4758], ["F", "2a", 0, 0, 0.8436]], "relaxed_in": "r²SCAN", "starting_structure": "a calculated one from the Open Quantum Materials Database"}, "values": {"electron_mass_mₑ": 3.2, "electron_masses_by_direction_mₑ": {"in the ab plane": 6.0, "along c": 1.7}, "electron_density_of_states_mass_mₑ": 3.1, "effective_density_of_conduction_states_at_300_K_per_cm3": 1.3e+20, "conduction_bottom_at": "zone-boundary point k = (0, 0, 1)", "distance_to_the_next_conduction_band_eV": 2.61, "hole_mass_mₑ": 5.1, "hole_masses_by_direction_mₑ": {"in the ab plane": 3.5, "along c": "over 50"}, "hole_density_of_states_mass_mₑ": 16, "effective_density_of_valence_states_at_300_K_per_cm3": 1.7e+21, "valence_top_at": "zone-boundary point k = (0.5, 0, 0.5)", "distance_to_the_next_valence_band_eV": 0.0}, "ground_state": {"method": "r²SCAN", "program": "dft", "energy_above_hull_meV_per_atom": 8, "magnetic_order": "none"}, "notes_on_the_results": {"notes": ["Holes, whose edge lies at the zone-boundary point k = (0.5, 0, 0.5): 3.48 mₑ in the ab plane and 63 along c, with a harmonic mean of 5.08. Their density-of-states mass, with all bands and valleys, is 16.3 mₑ. At the edge's own wavevector, the next band lies 0.26 eV lower. Among the states within 0.1 eV of the edge, that vertical distance falls to zero."], "on_the_method": {"known_error": "We have no test on bands as narrow as its electrons' and holes', whose masses depend strongly on the functional, and whose real carriers often hop as small polarons."}}, "run_times": {"this_property": ["r²SCAN single point with band energies, 2 runs (6 atoms, 64 k-points): 4 s (bands at 1 k-point) and 6 s (bands at 48 k-points) on 4 vCPUs (AMD EPYC).", "r²SCAN single point with band energies, 4 runs (6 atoms, 64 k-points): from 5 s (bands at 256 k-points) to 11 s (bands at 268 k-points) on 16 vCPUs, summing to 29 s.", "BoltzTraP2, band interpolation and Boltzmann transport (6 atoms, 6 bands, 532 irreducible k-points): 6 s on 4 vCPUs (Intel Xeon).", "Together these used 8.8 vCPU-minutes."]}}